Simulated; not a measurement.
{"material": "amorphous Hf₀.₈Mg₀.₂O₁.₈ on monolayer MoS₂", "family": "amorphous insulators on monolayer channels", "design": {"channel": "MoS2", "host": "Hf", "guest": "Mg", "share": 0.2, "nitrogen": 0}, "what": "one periodic stack of amorphous Hf₀.₈Mg₀.₂O₁.₈ and monolayer MoS₂, with two interfaces", "formula": "Hf32Mg8Mo12H8O76S24", "method": "A stack is periodic, with one perfect trigonal prismatic sheet of 12 formula units between the two faces of a film of the insulator. The film was melted and quenched alone by the learned potential PET-MAD, with every mass set to 25 u, and four hydrogens on each face, which extra anions balance (two H₂O in an oxide). Restraints kept it within 21 Å, the anions apart, and each hydrogen on an anion near its face. That potential, with D3's dispersion, laid the sheet on the film and set the stack's height. Then r²SCAN+rVV10 relaxed its atoms for up to about eight steps at Γ, and r²SCAN at one other k-point lined up the sheet and the film's middle by the potentials at their atoms. The insulator's edges are medians over 6 cells of the glass alone, which PET-MAD quenched and r²SCAN relaxed. They are from PBE0 with 1/ε∞ of exact exchange, in one snapshot of PET-MAD's zero-point and 300 K vibrations. The sheet is cut from the 2H crystal, as r²SCAN+rVV10 relaxes that. Its edges are the free sheet's in HSE06, each moved as spin–orbit coupling moves r²SCAN's. The code is our DFT code, but for the crystal, the spin–orbit shifts and the glass's ε∞, which are VASP's.", "check_against_measurements": {"summary": "This method failed its check, against 20 barriers for holes by photoemission on MoS₂ and WS₂ of one or more layers. A change of insulator was 1.31 eV off (root mean square), where 0.5 was allowed and predicting no change gives 1.28. The values were 1.0 eV off, and the worst, one each of TiO₂ and ZnO, 2.5 eV. Three changes of channel on silica were 0.95 eV off, against 0.57. Six conduction edges by internal photoemission were from 0.4 eV too low to 1.4 eV too high. These figures are from before hydrogen was tethered to the anions in the melt. The channel's gap, which the barrier for electrons subtracts, is unchecked, as are the density, the permittivity and the bonds.", "properties": {}}, "caveats": ["The barriers rest on the dipoles of the film's faces, which the potential and the assumed amount of hydrogen set, and the standard errors leave that out. The potential feels no long-range field, and nothing keeps a film unpolarised. So a stack's barriers are for the film's middle, between faces whose own can differ by 2 eV. An insulator that is grown on a sheet may meet it quite differently, and its screening of the sheet's gap isn't included.", "A stack has a gap if r²SCAN gives it over 0.3 eV at its one k-point. The others are averaged in, and the mean is unsound if they are the majority.", "By our own rule, a cell is partly crystallised if its cations' strongest Bragg peak is over half a perfect crystal's. Glassy ones have 0.15 to 0.4 of it, and some lie between.", "The hybrid's gaps of these glasses can miss those of real films by about 2 eV either way. Silica's is 9.9 eV against a measured 8.9 (Afanas'ev and Stesmans, 2000).", "The quick quench leaves defects in some films, such as molecules of water, or silicon with under four anions."], "against_photoemission": "This very pair wasn't compared. In the check's HfO₂ on multilayer MoS₂, the barrier for holes is 0.19 eV above the median of 2 series of measurements (whose values span 0.2 eV). This design may miss by another amount.", "this_stack": {"electron_barrier_ev": 2.759, "hole_barrier_ev": 1.341, "r2scan_gap_at_one_k_point_ev": 2.116}, "mean_of_all_stacks": {"electron_barrier_ev": 2.757, "hole_barrier_ev": 1.343, "percent_with_a_gap": 100.0}, "partly_crystallised": false, "strongest_bragg_peak_of_the_cations": 0.209, "closest_pair_across_without_hydrogen": {"atoms": "S–Mg", "angstrom": 2.83}, "hydrogens_on_no_anion": 0, "oxygens_with_two_or_more_hydrogens": 0, "quench_ps": 13.8, "structure_from_learned_potential": {"lattice_angstrom": [[11.0, 0.0, 0.0], [-5.5, 9.526, 0.0], [0.0, 0.0, 24.514]], "sites_fractional": [["Mo", 0.1518, 0.6618, 0.0531], ["S", 0.8184, 0.3288, 0.9898], ["S", 0.8184, 0.3283, 0.1165], ["Mo", 0.3156, 0.993, 0.0541], ["S", 0.9848, 0.6623, 0.9897], ["S", 0.9855, 0.6624, 0.1167], ["Mo", 0.1513, 0.1623, 0.0538], ["S", 0.8181, 0.8291, 0.9901], ["S", 0.8194, 0.831, 0.1162], ["Mo", 0.3182, 0.4962, 0.0538], ["S", 0.986, 0.1631, 0.9898], ["S", 0.9843, 0.1629, 0.1167], ["Mo", 0.4846, 0.8289, 0.0534], ["S", 0.1525, 0.4955, 0.9898], ["S", 0.1511, 0.4954, 0.1168], ["Mo", 0.4832, 0.328, 0.0542], ["S", 0.1508, 0.9955, 0.9905], ["S", 0.1503, 0.995, 0.1173], ["Mo", 0.651, 0.6641, 0.054], ["S", 0.3188, 0.3304, 0.9907], ["S", 0.3178, 0.3294, 0.1175], ["Mo", 0.8183, 0.9965, 0.053], ["S", 0.4843, 0.6623, 0.9902], ["S", 0.484, 0.6631, 0.1173], ["Mo", 0.6512, 0.1611, 0.053], ["S", 0.3181, 0.829, 0.99], ["S", 0.3178, 0.828, 0.1171], ["Mo", 0.8196, 0.4957, 0.0536], ["S", 0.4799, 0.1583, 0.991], ["S", 0.4843, 0.161, 0.1169], ["Mo", 0.9849, 0.8287, 0.0534], ["S", 0.6517, 0.4974, 0.992], ["S", 0.652, 0.4962, 0.117], ["Mo", 0.9855, 0.3291, 0.0531], ["S", 0.651, 0.995, 0.9896], ["S", 0.6516, 0.9961, 0.1166], ["O", 0.3442, 0.0622, 0.4453], ["O", 0.4879, 0.4469, 0.7385], ["O", 0.6818, 0.1381, 0.8226], ["Hf", 0.2986, 0.0284, 0.6293], ["Mg", 0.4404, 0.5353, 0.8012], ["Hf", 0.785, 0.7892, 0.4254], ["Hf", 0.3808, 0.2051, 0.3784], ["O", 0.8391, 0.9053, 0.3531], ["O", 0.1735, 0.4471, 0.4535], ["Hf", 0.4395, 0.349, 0.5799], ["O", 0.7588, 0.9303, 0.4653], ["O", 0.3345, 0.6804, 0.5432], ["O", 0.2712, 0.4511, 0.8464], ["Mg", 0.6994, 0.4201, 0.3584], ["O", 0.9513, 0.0801, 0.6501], ["Hf", 0.5787, 0.4884, 0.4572], ["O", 0.7077, 0.1282, 0.7177], ["O", 0.3176, 0.6016, 0.7567], ["O", 0.1945, 0.1324, 0.341], ["O", 0.4777, 0.6527, 0.3188], ["Hf", 0.2846, 0.7367, 0.7112], ["O", 0.0803, 0.4859, 0.5495], ["Mg", 0.789, 0.7836, 0.779], ["Hf", 0.702, 0.9301, 0.698], ["O", 0.3986, 0.7012, 0.644], ["O", 0.8803, 0.8147, 0.6055], ["O", 0.9123, 0.4428, 0.4689], ["Hf", 0.8652, 0.3827, 0.5503], ["O", 0.8492, 0.3423, 0.6373], ["O", 0.9733, 0.2034, 0.4156], ["Hf", 0.6399, 0.1768, 0.6415], ["O", 0.5752, 0.309, 0.4228], ["O", 0.2547, 0.422, 0.6653], ["Hf", 0.3477, 0.5506, 0.3882], ["O", 0.5093, 0.531, 0.5284], ["O", 0.5663, 0.3094, 0.6324], ["Hf", 0.0356, 0.071, 0.3886], ["O", 0.8296, 0.5597, 0.8447], ["O", 0.186, 0.1614, 0.754], ["Hf", 0.7231, 0.3528, 0.8234], ["Hf", 0.5316, 0.1594, 0.49], ["Hf", 0.5621, 0.8814, 0.4462], ["O", 0.1547, 0.6561, 0.8628], ["O", 0.759, 0.5898, 0.3994], ["Hf", 0.9361, 0.4653, 0.7054], ["Hf", 0.0032, 0.7282, 0.6217], ["Mg", 0.4002, 0.1675, 0.8731], ["O", 0.6753, 0.205, 0.5551], ["O", 0.4918, 0.2032, 0.8002], ["O", 0.2628, 0.2258, 0.8698], ["O", 0.9252, 0.3735, 0.8227], ["O", 0.0626, 0.6115, 0.3992], ["Hf", 0.234, 0.5265, 0.6028], ["O", 0.4556, 0.9904, 0.6139], ["Hf", 0.5011, 0.8524, 0.5805], ["Mg", 0.9277, 0.6338, 0.4519], ["O", 0.9213, 0.2033, 0.5425], ["Hf", 0.123, 0.2269, 0.6885], ["O", 0.5068, 0.875, 0.7233], ["O", 0.5783, 0.3588, 0.5197], ["O", 0.5692, 0.6798, 0.4268], ["O", 0.3545, 0.1351, 0.5491], ["O", 0.1483, 0.8981, 0.5761], ["Hf", 0.7032, 0.6561, 0.5695], ["Hf", 0.9938, 0.3905, 0.3946], ["O", 0.1166, 0.7678, 0.4876], ["O", 0.4519, 0.1096, 0.6995], ["O", 0.5211, 0.3707, 0.3201], ["O", 0.6912, 0.0047, 0.6215], ["Hf", 0.8684, 0.0089, 0.5761], ["O", 0.6326, 0.0978, 0.4338], ["O", 0.5939, 0.3202, 0.8897], ["O", 0.8085, 0.3224, 0.3528], ["Hf", 0.1683, 0.9808, 0.4972], ["O", 0.6291, 0.6733, 0.8273], ["O", 0.6677, 0.7385, 0.7096], ["Mg", 0.6582, 0.485, 0.6918], ["Hf", 0.6425, 0.1139, 0.3498], ["O", 0.7438, 0.3927, 0.7432], ["O", 0.3133, 0.8778, 0.7756], ["O", 0.2236, 0.9793, 0.8578], ["Hf", 0.146, 0.5076, 0.8156], ["Hf", 0.1337, 0.7943, 0.8188], ["O", 0.4708, 0.1144, 0.3361], ["O", 0.7765, 0.6666, 0.4925], ["O", 0.6849, 0.7707, 0.2383], ["O", 0.9765, 0.1361, 0.8461], ["O", 0.0029, 0.8976, 0.4335], ["O", 0.0418, 0.0535, 0.534], ["O", 0.0898, 0.6247, 0.7568], ["O", 0.6654, 0.8165, 0.5617], ["Hf", 0.6715, 0.8601, 0.3043], ["Mg", 0.3981, 0.2434, 0.7363], ["Hf", 0.5172, 0.0481, 0.7644], ["O", 0.2773, 0.1959, 0.6495], ["Hf", 0.1857, 0.6322, 0.4843], ["Hf", 0.1021, 0.2605, 0.501], ["O", 0.1798, 0.164, 0.4509], ["O", 0.0157, 0.3141, 0.7342], ["O", 0.8333, 0.9855, 0.7608], ["Hf", 0.8685, 0.1731, 0.792], ["O", 0.5651, 0.5346, 0.6282], ["O", 0.5674, 0.9012, 0.3656], ["O", 0.7108, 0.0473, 0.2861], ["O", 0.1661, 0.4605, 0.3485], ["O", 0.4004, 0.4051, 0.41], ["O", 0.8696, 0.5674, 0.5714], ["O", 0.8767, 0.607, 0.6826], ["O", 0.3495, 0.7132, 0.4307], ["O", 0.1169, 0.5863, 0.6526], ["O", 0.2471, 0.3583, 0.5596], ["Mg", 0.4635, 0.5792, 0.6902], ["O", 0.4892, 0.9429, 0.5107], ["O", 0.1846, 0.8476, 0.6734], ["Hf", 0.1052, 0.0687, 0.8256], ["O", 0.9885, 0.856, 0.8028], ["H", 0.1292, 0.6759, 0.3733], ["H", 0.4703, 0.5909, 0.2895], ["H", 0.5085, 0.3279, 0.2848], ["H", 0.7125, 0.7744, 0.201], ["H", 0.2643, 0.319, 0.8657], ["H", 0.8567, 0.5849, 0.8821], ["H", 0.623, 0.3845, 0.92], ["H", 0.6572, 0.6481, 0.8606]]}, "structure_after_r2scan": {"lattice_angstrom": [[11.0, 0.0, 0.0], [-5.5, 9.526, 0.0], [0.0, 0.0, 24.514]], "sites_fractional": [["Mo", 0.0975, 0.6796, 0.0498], ["S", 0.7672, 0.3468, 0.9871], ["S", 0.7636, 0.3465, 0.1141], ["Mo", 0.2625, 0.0117, 0.0496], ["S", 0.9307, 0.679, 0.9857], ["S", 0.9305, 0.6802, 0.1133], ["Mo", 0.0973, 0.1802, 0.05], ["S", 0.7637, 0.8474, 0.9856], ["S", 0.7647, 0.8476, 0.1126], ["Mo", 0.2645, 0.5138, 0.0505], ["S", 0.9314, 0.1817, 0.9862], ["S", 0.9306, 0.1791, 0.1141], ["Mo", 0.4307, 0.847, 0.0497], ["S", 0.0977, 0.5123, 0.9866], ["S", 0.0982, 0.5144, 0.1142], ["Mo", 0.4297, 0.3467, 0.0497], ["S", 0.0965, 0.0136, 0.9857], ["S", 0.0965, 0.0124, 0.1133], ["Mo", 0.5971, 0.6807, 0.0497], ["S", 0.2632, 0.348, 0.9867], ["S", 0.2641, 0.3464, 0.1139], ["Mo", 0.7644, 0.0144, 0.0495], ["S", 0.4299, 0.6798, 0.9859], ["S", 0.4319, 0.6814, 0.1138], ["Mo", 0.598, 0.1799, 0.0498], ["S", 0.2634, 0.8455, 0.9858], ["S", 0.2638, 0.8463, 0.1135], ["Mo", 0.7642, 0.5131, 0.05], ["S", 0.4294, 0.178, 0.9866], ["S", 0.4299, 0.1793, 0.1131], ["Mo", 0.9305, 0.8464, 0.0492], ["S", 0.5973, 0.5143, 0.9864], ["S", 0.597, 0.5136, 0.1135], ["Mo", 0.9318, 0.3468, 0.0509], ["S", 0.5975, 0.0138, 0.9857], ["S", 0.5976, 0.0135, 0.1134], ["O", 0.366, 0.0668, 0.4475], ["O", 0.5019, 0.4434, 0.7428], ["O", 0.6855, 0.1334, 0.8243], ["Hf", 0.3103, 0.0211, 0.6319], ["Mg", 0.4419, 0.5304, 0.8051], ["Hf", 0.8142, 0.7796, 0.426], ["Hf", 0.4162, 0.1967, 0.376], ["O", 0.8678, 0.8874, 0.3529], ["O", 0.1951, 0.4312, 0.4521], ["Hf", 0.4615, 0.3409, 0.5791], ["O", 0.7948, 0.9263, 0.4652], ["O", 0.3433, 0.6754, 0.5486], ["O", 0.2701, 0.447, 0.8503], ["Mg", 0.7329, 0.4183, 0.3586], ["O", 0.9656, 0.0744, 0.6525], ["Hf", 0.6049, 0.4778, 0.4564], ["O", 0.7198, 0.1164, 0.7198], ["O", 0.3212, 0.5925, 0.7598], ["O", 0.2238, 0.1187, 0.3446], ["O", 0.5047, 0.6472, 0.322], ["Hf", 0.2976, 0.7301, 0.7131], ["O", 0.1074, 0.4505, 0.5486], ["Mg", 0.7902, 0.7513, 0.7855], ["Hf", 0.7172, 0.9207, 0.7027], ["O", 0.4157, 0.6962, 0.6476], ["O", 0.8819, 0.8018, 0.6031], ["O", 0.9475, 0.4358, 0.4704], ["Hf", 0.8913, 0.3658, 0.5511], ["O", 0.8701, 0.3315, 0.638], ["O", 0.9804, 0.1885, 0.3972], ["Hf", 0.658, 0.176, 0.6446], ["O", 0.6066, 0.3021, 0.4225], ["O", 0.2678, 0.4132, 0.6707], ["Hf", 0.3759, 0.5427, 0.391], ["O", 0.5202, 0.5163, 0.5252], ["O", 0.5853, 0.3093, 0.6343], ["Hf", 0.061, 0.0641, 0.3898], ["O", 0.7947, 0.5632, 0.816], ["O", 0.193, 0.1575, 0.7603], ["Hf", 0.7181, 0.3472, 0.8167], ["Hf", 0.5545, 0.1497, 0.4907], ["Hf", 0.5935, 0.874, 0.4516], ["O", 0.1545, 0.6524, 0.8633], ["O", 0.79, 0.5819, 0.4032], ["Hf", 0.9499, 0.4591, 0.7053], ["Hf", 0.0139, 0.7206, 0.6202], ["Mg", 0.4094, 0.1728, 0.8713], ["O", 0.6926, 0.1981, 0.5579], ["O", 0.4998, 0.1991, 0.7992], ["O", 0.2654, 0.2222, 0.8748], ["O", 0.9211, 0.3759, 0.8215], ["O", 0.0899, 0.6081, 0.4013], ["Hf", 0.2523, 0.5182, 0.6075], ["O", 0.4734, 0.9925, 0.6155], ["Hf", 0.5096, 0.8501, 0.5835], ["Mg", 0.9527, 0.6241, 0.4606], ["O", 0.9313, 0.1884, 0.5429], ["Hf", 0.1331, 0.2192, 0.6936], ["O", 0.5202, 0.8645, 0.7283], ["O", 0.597, 0.3483, 0.5195], ["O", 0.5977, 0.6709, 0.4282], ["O", 0.3698, 0.1292, 0.5528], ["O", 0.1586, 0.8941, 0.5778], ["Hf", 0.6972, 0.6585, 0.5667], ["Hf", 0.0273, 0.3876, 0.3916], ["O", 0.1486, 0.7642, 0.4902], ["O", 0.4658, 0.1027, 0.7003], ["O", 0.5563, 0.3636, 0.319], ["O", 0.7029, 0.9867, 0.6251], ["Hf", 0.8846, 0.0006, 0.5784], ["O", 0.6623, 0.0912, 0.4382], ["O", 0.6042, 0.3348, 0.8867], ["O", 0.8395, 0.323, 0.3522], ["Hf", 0.1876, 0.9776, 0.4996], ["O", 0.6212, 0.6854, 0.833], ["O", 0.6845, 0.7285, 0.7133], ["Mg", 0.672, 0.4828, 0.6917], ["Hf", 0.6852, 0.1111, 0.3542], ["O", 0.7455, 0.369, 0.7354], ["O", 0.3244, 0.8742, 0.7757], ["O", 0.2372, 0.9815, 0.8583], ["Hf", 0.1468, 0.5012, 0.8163], ["Hf", 0.1463, 0.7963, 0.8193], ["O", 0.5101, 0.1043, 0.3382], ["O", 0.7941, 0.6556, 0.4967], ["O", 0.6905, 0.7557, 0.2382], ["O", 0.9839, 0.1408, 0.8509], ["O", 0.0287, 0.8908, 0.4376], ["O", 0.0642, 0.0527, 0.5405], ["O", 0.0992, 0.6225, 0.757], ["O", 0.665, 0.8151, 0.5534], ["Hf", 0.6985, 0.8512, 0.307], ["Mg", 0.4061, 0.2375, 0.7353], ["Hf", 0.5269, 0.0392, 0.765], ["O", 0.2861, 0.1815, 0.6584], ["Hf", 0.206, 0.6191, 0.4854], ["Hf", 0.1261, 0.2607, 0.5097], ["O", 0.1845, 0.1598, 0.455], ["O", 0.0283, 0.3132, 0.7396], ["O", 0.8518, 0.9855, 0.7644], ["Hf", 0.8734, 0.1687, 0.795], ["O", 0.5743, 0.5323, 0.6279], ["O", 0.6062, 0.8958, 0.371], ["O", 0.7434, 0.0395, 0.2891], ["O", 0.2019, 0.4643, 0.3474], ["O", 0.4277, 0.3935, 0.4086], ["O", 0.927, 0.5633, 0.5678], ["O", 0.8879, 0.5974, 0.6808], ["O", 0.3782, 0.7023, 0.4363], ["O", 0.1318, 0.5728, 0.6543], ["O", 0.2725, 0.3477, 0.5666], ["Mg", 0.4781, 0.5731, 0.6932], ["O", 0.505, 0.9369, 0.5116], ["O", 0.1972, 0.8355, 0.6729], ["Hf", 0.1062, 0.0636, 0.8304], ["O", 0.9941, 0.8501, 0.81], ["H", 0.1556, 0.6785, 0.3767], ["H", 0.4879, 0.5912, 0.2894], ["H", 0.548, 0.3288, 0.2823], ["H", 0.7289, 0.789, 0.2027], ["H", 0.2651, 0.3138, 0.8699], ["H", 0.8072, 0.5983, 0.8526], ["H", 0.6157, 0.4092, 0.911], ["H", 0.6233, 0.723, 0.8685]]}, "definitions": "The barrier for holes is the channel's valence edge less the insulator's, and that for electrons is the insulator's conduction edge less the channel's. By our own rule, the glass's valence edge passes over one filled level for every 20 anions, which in oxides usually puts it 0.2 to 0.7 eV under the highest, and with nitrogen can put it further. Its conduction edge passes over up to as many empty levels that are spread over fewer than ten atoms.", "run_times": ["r²SCAN and HSE06 on the channel in our DFT code, 2 runs (3 to 12 atoms): 8 to 30 s each on 16 vCPUs (AMD EPYC, Intel Xeon).", "melt, quench and vibrations of the glass with PET-MAD, 6 runs (98 atoms): 1,162 to 2,651 s each on 4 vCPUs (AMD EPYC, Intel Xeon).", "r²SCAN relaxation of the glass in our DFT code, 6 runs (98 atoms): 187 to 298 s each on 16 vCPUs (AMD EPYC).", "levels of the glass in our DFT code, once with HSE06 and twice with dielectric-dependent PBE0, 6 runs (98 atoms): 358 to 426 s each on 16 vCPUs (AMD EPYC).", "melt and quench of the film with PET-MAD, 16 runs (124 atoms): 1,850 to 2,844 s each on 4 vCPUs (AMD EPYC).", "relaxation of the sheet on the film with PET-MAD and D3, 16 runs (160 atoms): 450 to 684 s each on 4 vCPUs (AMD EPYC).", "r²SCAN+rVV10 relaxation of the stack in our DFT code, 16 runs (160 atoms): 81 to 270 s each on 16 vCPUs (AMD EPYC, Intel Xeon)."]}